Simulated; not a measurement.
{"title": "H₂ breaking the Ge–Ge chain bond of (*Ge)(*GeH)₂GeH, on Ge(110), with one H on each top Ge atom", "sort": "cleavage of a chain bond", "process": "chemical etching, by neutral molecules or atoms in a vacuum, with no ions, light or solvent", "equation": "(*Ge)(*GeH)₂GeH + H₂(g) → (*Ge)(*GeH)GeH₂ + *GeH₂", "notation": "A star marks an atom that is bound to the rest of the solid, a dot a dangling bond, and (g) one molecule or atom in the gas.", "surface": "Ge(110), with one H on each top Ge atom.", "molecules": ["H₂, hydrogen"], "series": [{"series": "A molecule breaks one of a surface atom's bonds (the proton's relay: none; the surface: Ge(110), with one H on each top Ge atom; the site: 1; the bond: to *GeH (a chain bond); the atom's end groups: H; the atom's bonds to the solid: 3)", "what_changes": "the etchant", "here": "H₂"}, {"series": "A molecule breaks one of a surface atom's bonds (the etchant: H₂; the proton's relay: none; the surface: Ge(110), with one H on each top Ge atom; the site: 1; the atom's end groups: H; the atom's bonds to the solid: 3; the kind of bond: one to the solid)", "what_changes": "the bond", "here": "to *GeH (a chain bond)"}, {"series": "A molecule breaks one of a surface atom's bonds (the etchant: H₂; the proton's relay: none; the atom's end groups: H; the atom's bonds to the solid: 3; the kind of bond: one to the solid)", "what_changes": "the surface and its site, and where an atom has unlike bonds the one that breaks", "here": "Ge(110), with one H on each top Ge atom; site 1; (*Ge)(*GeH)₂GeH; bond to *GeH (a chain bond)"}], "method": {"slab": "The slab was cut from the bulk crystal, with 5 atomic layers and an H-capped back. The lowest layer and its H are held. For this record DFT relaxed all but the 24 held atoms of the slab's 84 (Ge₆₀H₂₄), in a periodic cell of 12.00 by 11.31 Å at 90° (1.36 nm²) that is 25 Å high. The cell's sides and the held atoms' places were set beforehand, with our DFT code, another plane-wave PAW code.", "dft": "Plane-wave PAW DFT in VASP 6.6.1, with a cutoff of 500 eV, a 2×2 mesh of k-points shifted from Γ by 0.5 and 0.5 of a step, Gaussian smearing of 0.01 eV and a dipole correction. Each gas is one molecule in a box, at the same cutoff. The PAW datasets are VASP's Ge_GW, Ge_d and H_GW, whose projectors are applied in real space on slabs. Of an element's two, the one with the d shell as valence is for its atoms in the bonds that the search named, those that leave, those bound to N, O or F before the step, and a gas's. Structures were converged on r²SCAN+rVV10's own forces, to 0.03 eV/Å unless a doubt says otherwise, by our optimiser, in which a learned potential only chooses the next point. Each energy is then a single point from a fresh start, with its total moment held at a whole number. Where a closed shell on a slab had orbitals that polarise easily, or a narrow gap, a start with opposed moments was tried too, and a triplet if that won, if the gap was narrow or, in r²SCAN+rVV10, if one atom had filled and empty levels close together. A molecule with a small gap was tried at other total moments. Other methods began from r²SCAN+rVV10's moments, and on a slab kept an open shell's total. The lowest state is given, and that search can miss a lower one. The values in HSE06-D3(BJ), rev-vdW-DF2 and RPBE are such single points on r²SCAN+rVV10's structures, and not those methods' own minima or saddles. RPBE has no dispersion term, so can put a state that dispersion binds, as it does a large adsorbed molecule, far too high. Short launches in RPBE start each run, seed its spins, and print the charges of r²SCAN+rVV10's orbitals, which they then hold still. Their energies and forces, of which VASP can warn, aren't used. HSE06's exact exchange is on VASP's coarser grid (PRECFOCK = Fast), which by an estimate puts about 1% of such cases off by 0.02 to 0.05 eV, or over 10% of a small value.", "search": "Paths were searched with the potential PET-MAD (PET-MAD-S 1.6, learned from r²SCAN without spin), with D3(BJ) added. From 2 choices of reacting atoms it relaxed 98 poses with the bonds half made, tried to climb from 4 of them to saddles, and drove the bonds from 10 other starts, and found 14 paths, repeats included. 5 of the lowest paths were then tried in DFT. The record gives one that runs downhill from the gas if there is one, and otherwise the lowest, preferring those without side reactions. Each saddle has a negative curvature in DFT, and was followed down on both sides. A lower path, or another reaction altogether, may exist. Any barrier between the gas and the path's start wasn't searched for in DFT. Beside those counts, a second search from 24 new starts, with another learned potential, offered DFT two further paths. The lowest product was also sought by a second search, from new starts.", "clusters": "A value “on a cluster” is the slab's in HSE06-D3(BJ), plus the named method's less HSE06-D3(BJ)'s on H16Ge6, which is cut from each structure around the reacting atoms, with H on its 10 cut bonds. A gas is its own cluster. Those runs are PySCF's, all-electron and scalar-relativistic (X2C), with density fitting and no counterpoise correction. The functionals are in x2c-TZVPPall with added diffuse functions, and the VV10 and rVV10 terms are evaluated on densities that were converged without them. CCSD(T) is on restricted Hartree–Fock orbitals in x2c-TZVPPall, with a frozen core, and without the empty natural orbitals that MP2 and HSE06 hardly fill. MP2 adds those orbitals and the step to x2c-QZVPPall with diffuse functions, without extrapolating. Whatever the cluster leaves out, such as most of a molecule's binding by dispersion, stays the hybrid's. As a test of the cut, the change from r²SCAN+rVV10 to HSE06-D3(BJ) in the barrier differs by 0.00 eV between cluster and slab, or 0% of that value. In six steps of deposition, ωB97M-V's values on a cluster lay a mean 0.07 eV (6%) from its values on the whole slab in our DFT code, mostly binding more, and 0.19 eV (25%) for one adsorption.", "zero_point_terms": "They are harmonic, from the vibrations of 12 atoms at and around the reacting bonds, with all the others held. DFT's are from central differences of 0.03 Å, which soften the turning of an X–H, so that a free H₂'s or HF's reads up to about 200i cm⁻¹. "}, "known_errors": ["Where 17 saddles from the same search were set against experiments, mostly for small molecules on silicon and metals, r²SCAN+rVV10's energy from the gas was off by 0.38 eV on average (70% of their mean size), and too low in 16. Against seven measured activation energies of eliminations from silanes, halodisilanes and germanes in the gas, r²SCAN+rVV10 with zero-point terms was off by 0.18 eV on average (8%), and missed our mark on the changes between like reactions (0.28 eV off, or about 100% of their mean size). On those molecules ωB97M-V (7%) and CCSD(T) (5%) met our marks. The highest step of one atom's removal didn't predict the measured activation energies of eight whole etches of Si and SiO₂, and missed our mark. Three of those, all by halogens or their atoms, had a stage for which no path to a stable product was found, and the other five were off by 0.8 eV on average (about 80%). These checks, and any counts of repeated searches, are from calculations in our DFT code, another code. The quickest 26 of 28 steps that were searched afresh in both codes had the same sort of outcome, though in one a search found only a part of the path. Their r²SCAN+rVV10 barriers and other energies differed by a mean 0.018 eV (under 2%), and by at most 0.05 eV but for two reaction energies (0.13 and 0.28 eV), whose searches probably found different products. The other 2 weren't compared.", "In a random 44 steps with a whole barrier, a harder search from another seed moved that by a mean 0.04 eV (3%), and lowered no highest saddle by over 0.05 eV, but in two it found only a barrier 0.3 or 0.5 eV (5 or 48%) higher. Of eight with a partial or stray path, it lowered one by 1.05 eV (75% of those barriers' mean). Of 11 with no barrier, it gave a saddle in one. ", "Energies are electronic ones, extrapolated to no smearing, with no zero-point, thermal or entropy terms and no spin–orbit coupling. They hold for this slab and coverage, and the slab's size wasn't varied for this case."], "reacting_bonds": {"mechanism_searched": "The reacting Ge atom gains H, and the Ge atom from which it parts gains H.", "site_and_mechanism": "directly", "bonds_to_form": ["Ge49–H85", "Ge55–H86"], "bonds_to_break": ["H85–H86", "Ge49–Ge55"]}, "outcome": "One saddle was found on the path.", "values": [{"quantity": "barrier", "definition": "The energy of the saddle less that of the path's start.", "eV": {"r²SCAN+rVV10": 2.87, "CCSD(T) on a cluster": 3.16, "HSE06-D3(BJ)": 2.86, "rev-vdW-DF2": 2.7, "RPBE": 2.93, "ωB97M-V on a cluster": 3.0}, "agreement": "The slab's 3 methods with dispersion span 0.17 eV, or 6% of r²SCAN+rVV10's value.", "zero_point_term_to_add_eV": {"r²SCAN+rVV10": 0.0}}, {"quantity": "saddle's energy from the gas", "definition": "The energy of the saddle less that of the reactants apart. It's negative where the saddle lies below the gas's level.", "eV": {"r²SCAN+rVV10": 2.84, "CCSD(T) on a cluster": 3.12, "HSE06-D3(BJ)": 2.81, "rev-vdW-DF2": 2.66, "RPBE": 2.95, "ωB97M-V on a cluster": 2.96}, "agreement": "The slab's 3 methods with dispersion agree on the sign, and span 0.18 eV, or 6% of r²SCAN+rVV10's value. RPBE, without dispersion, has the same sign as r²SCAN+rVV10.", "zero_point_term_to_add_eV": {"r²SCAN+rVV10": 0.04}}, {"quantity": "reverse barrier", "definition": "The energy of the saddle less that of the path's end.", "eV": {"r²SCAN+rVV10": 1.89, "CCSD(T) on a cluster": 2.21, "HSE06-D3(BJ)": 1.91, "rev-vdW-DF2": 1.66, "RPBE": 1.68, "ωB97M-V on a cluster": 2.12}, "agreement": "The slab's 3 methods with dispersion span 0.25 eV, or 13% of r²SCAN+rVV10's value.", "zero_point_term_to_add_eV": {"r²SCAN+rVV10": -0.11}}, {"quantity": "adsorption energy", "definition": "The energy of the path's start less that of the reactants apart. It's negative where the gas binds, before it reacts. Only places near the reacting sites were searched.", "eV": {"r²SCAN+rVV10": -0.03, "CCSD(T) on a cluster": -0.04, "HSE06-D3(BJ)": -0.05, "rev-vdW-DF2": -0.04, "RPBE": 0.01, "ωB97M-V on a cluster": -0.04}, "agreement": "The slab's 3 methods with dispersion agree on the sign, and span 0.02 eV.", "zero_point_term_to_add_eV": {"r²SCAN+rVV10": 0.03}}, {"quantity": "reaction energy", "definition": "The energy of the path's end less that of the reactants apart. It's negative where the step releases energy. The product is the minimum in which this path ends, and may not be the lowest.", "eV": {"r²SCAN+rVV10": 0.94, "CCSD(T) on a cluster": 0.91, "HSE06-D3(BJ)": 0.89, "rev-vdW-DF2": 1.0, "RPBE": 1.27, "ωB97M-V on a cluster": 0.83}, "agreement": "The slab's 3 methods with dispersion agree on the sign, and span 0.11 eV, or 12% of r²SCAN+rVV10's value. RPBE, without dispersion, has the same sign as r²SCAN+rVV10.", "zero_point_term_to_add_eV": {"r²SCAN+rVV10": 0.14}}], "rate_constants": {"about": "log₁₀ of rates in s⁻¹ over one saddle at one site, by harmonic transition-state theory. Each takes its method's energies, and r²SCAN+rVV10's quantum vibrations of the atoms that the zero-point terms cover, with those under 50 cm⁻¹ raised to that. The spread is that of the methods with dispersion. It isn't the whole error, since tunnelling, other paths, anharmonic motion and the other atoms' entropy are left out. None is given where a barrier is too low for the theory, or from a molecule that the method binds by under 3kT. They haven't been checked against measurements, and aren't rates of growth or etching.", "tables": [{"of": "From the gas over the saddle. It's for a free site and an ideal gas at 1 Torr, and holds while adsorbed molecules mostly desorb again. None is given where they would mostly fill the site.", "rates": [{"celsius": 25, "log10_per_second": {"r²SCAN+rVV10": -43.1, "CCSD(T) on a cluster": -47.8, "HSE06-D3(BJ)": -42.6, "rev-vdW-DF2": -40.0, "RPBE": -44.9, "ωB97M-V on a cluster": -45.1}, "spread_in_decades": 7.8}, {"celsius": 250, "log10_per_second": {"r²SCAN+rVV10": -22.4, "CCSD(T) on a cluster": -25.1, "HSE06-D3(BJ)": -22.1, "rev-vdW-DF2": -20.6, "RPBE": -23.5, "ωB97M-V on a cluster": -23.5}, "spread_in_decades": 4.5}, {"celsius": 600, "log10_per_second": {"r²SCAN+rVV10": -11.4, "CCSD(T) on a cluster": -13.0, "HSE06-D3(BJ)": -11.2, "rev-vdW-DF2": -10.3, "RPBE": -12.0, "ωB97M-V on a cluster": -12.0}, "spread_in_decades": 2.7}]}, {"of": "Backwards from the path's end over the saddle.", "rates": [{"celsius": 25, "log10_per_second": {"r²SCAN+rVV10": -17.1, "CCSD(T) on a cluster": -22.4, "HSE06-D3(BJ)": -17.4, "rev-vdW-DF2": -13.0, "RPBE": -13.5, "ωB97M-V on a cluster": -20.9}, "spread_in_decades": 9.4}, {"celsius": 250, "log10_per_second": {"r²SCAN+rVV10": -3.8, "CCSD(T) on a cluster": -6.8, "HSE06-D3(BJ)": -4.0, "rev-vdW-DF2": -1.5, "RPBE": -1.7, "ωB97M-V on a cluster": -6.0}, "spread_in_decades": 5.3}, {"celsius": 600, "log10_per_second": {"r²SCAN+rVV10": 3.3, "CCSD(T) on a cluster": 1.5, "HSE06-D3(BJ)": 3.2, "rev-vdW-DF2": 4.7, "RPBE": 4.6, "ωB97M-V on a cluster": 2.0}, "spread_in_decades": 3.2}]}]}, "notes": ["A separate search over sites and conformers found no product of this equation alone that lies more than 0.05 eV below this path's."], "states": {"about": "All of these are r²SCAN+rVV10's, unless a key names another method. An atom's number is its place in the cell, and a bonded neighbour is any atom within about 1.3 times the sum of the covalent radii, which at a saddle can be a mere contact. Energies count from the surface before the step, with any arriving gas far away. An imaginary wavenumber is from DFT's curvature along a direction that the optimiser's model gave, so its size is roughly a lower limit. Stiff vibrations are the harmonic ones above 1300 cm⁻¹, of the atoms around the reacting bonds alone. A slab's gap and edges are those of the whole thin slab at its k-points, surface states and underside included, so they aren't the material's own. Those points omit Γ, so they can overstate even the slab's gap, and serve only to compare states. Where a molecule has no bound empty level, its LUMO is a state of its box. The dipole is the whole cell's, and is positive where its positive end is on top. Bader's charges are left out where their basins were doubtful, and on a slab with covalent bonds between like atoms, where their signs can mislead. Hirshfeld's are on another scale, and are usually several times smaller. ", "in_order": [{"state": "the surface before the step", "is": "a minimum", "lengths_Å": {"Ge49–Ge55": 2.43}, "stiff_vibrations_per_cm": [2039, 2039, 2044, 2064], "bonded_neighbours_Å": {"Ge49": "H73 1.54, Ge55 2.43, Ge57 2.43, Ge45 2.44", "Ge55": "H79 1.54, Ge49 2.43, Ge53 2.43, Ge38 2.44"}, "hirshfeld_charges_e": {"Ge49": 0.06, "Ge55": 0.06}, "gap_eV": {"r²SCAN+rVV10": 2.13, "HSE06-D3(BJ)": 2.47}, "band_edges_from_the_vacuum_eV": {"r²SCAN+rVV10": {"highest_filled": -4.97, "lowest_empty": -2.84}, "HSE06-D3(BJ)": {"highest_filled": -5.13, "lowest_empty": -2.66}}, "dipole_e_Å": 0.0}, {"state": "the arriving gas", "is": "a molecule of H₂", "lengths_Å": {"H85–H86": 0.74}, "stiff_vibrations_per_cm": [4388], "bonded_neighbours_Å": {"H85": "H86 0.74", "H86": "H85 0.74"}, "hirshfeld_charges_e": {"H85": 0.0, "H86": 0.0}, "homo_lumo_gap_eV": {"r²SCAN+rVV10": 10.86, "HSE06-D3(BJ)": 11.46}}, {"state": "the path's start", "is": "a minimum", "energy_eV": -0.03, "lengths_Å": {"Ge49–H85": 3.44, "Ge55–H86": 4.01, "H85–H86": 0.74, "Ge49–Ge55": 2.43}, "stiff_vibrations_per_cm": [2040, 2044, 2047, 2064, 4368], "bonded_neighbours_Å": {"Ge49": "H73 1.54, Ge57 2.43, Ge55 2.43, Ge45 2.44", "Ge55": "H79 1.54, Ge49 2.43, Ge53 2.43, Ge38 2.44", "H85": "H86 0.74", "H86": "H85 0.74"}, "hirshfeld_charges_e": {"Ge49": 0.06, "Ge55": 0.06, "H85": -0.01, "H86": 0.0}, "gap_eV": {"r²SCAN+rVV10": 2.13, "HSE06-D3(BJ)": 2.47}, "dipole_e_Å": 0.0}, {"state": "the saddle", "is": "a saddle", "energy_eV": 2.84, "lengths_Å": {"Ge49–H85": 2.12, "Ge55–H86": 1.9, "H85–H86": 0.85, "Ge49–Ge55": 3.35}, "angles_deg": {"H86–H85–Ge49": 169, "Ge55–Ge49–H85": 34, "H85–H86–Ge55": 84, "Ge49–Ge55–H86": 62}, "imaginary_wavenumber_per_cm": 890, "stiff_vibrations_per_cm": [1930, 2003, 2013, 2092, 2703], "bonded_neighbours_Å": {"Ge49": "H73 1.57, Ge45 2.45, Ge57 2.47", "Ge55": "H79 1.55, H86 1.90, Ge53 2.41, Ge38 2.43", "H85": "H86 0.85", "H86": "H85 0.85, Ge55 1.90"}, "hirshfeld_charges_e": {"Ge49": -0.04, "Ge55": 0.19, "H85": 0.0, "H86": 0.0}, "gap_eV": {"r²SCAN+rVV10": 1.43, "HSE06-D3(BJ)": 1.8}, "dipole_e_Å": 0.02}, {"state": "the path's end", "is": "a minimum", "energy_eV": 0.94, "lengths_Å": {"Ge49–H85": 1.53, "Ge55–H86": 1.53, "H85–H86": 2.18, "Ge49–Ge55": 3.7}, "stiff_vibrations_per_cm": [2048, 2072, 2089, 2090, 2108, 2135], "bonded_neighbours_Å": {"Ge49": "H85 1.53, H73 1.54, Ge45 2.43, Ge57 2.43", "Ge55": "H86 1.53, H79 1.54, Ge38 2.42, Ge53 2.43", "H85": "Ge49 1.53", "H86": "Ge55 1.53"}, "hirshfeld_charges_e": {"Ge49": 0.1, "Ge55": 0.1, "H85": -0.06, "H86": -0.06}, "gap_eV": {"r²SCAN+rVV10": 2.1, "HSE06-D3(BJ)": 2.44}, "dipole_e_Å": -0.02}]}, "structures": {"about": "Positions in Å of the reacting groups and the atoms that hold them, with the vacuum along +z. The minima and saddles are r²SCAN+rVV10's. The slab is periodic in its plane, so two bonded atoms may be printed a cell apart.", "the path's start": "Ge38 4.00 4.24 13.24; Ge45 6.00 0.01 13.23; Ge49 5.99 1.43 15.21; Ge53 2.00 1.43 15.22; Ge55 4.00 2.82 15.21; Ge57 7.99 2.82 15.21; H73 6.00 0.52 16.46; H79 4.00 3.72 16.46; H85 6.03 2.23 18.55; H86 5.90 2.94 18.74", "the saddle": "Ge38 4.02 4.34 13.17; Ge45 6.05 0.03 13.29; Ge49 5.96 1.19 15.44; Ge53 1.91 1.36 15.23; Ge55 3.36 3.29 15.26; Ge57 7.89 2.71 15.21; H73 6.74 0.09 16.23; H79 2.65 4.35 16.15; H85 4.99 2.85 16.33; H86 4.69 3.61 16.58", "the path's end": "Ge38 3.97 4.30 13.21; Ge45 6.04 -0.07 13.22; Ge49 6.42 0.92 15.40; Ge53 2.05 1.45 15.24; Ge55 3.60 3.32 15.39; Ge57 7.97 2.79 15.24; H73 7.29 -0.13 16.12; H79 2.75 4.37 16.12; H85 5.16 1.04 16.25; H86 4.88 3.20 16.23"}, "run_times": ["search for the step's paths with the learned potential PET-MAD and D3(BJ) (86 atoms): 351 s on 16 vCPUs (Intel Xeon).", "starts for a second search with the learned potential PET-MAD and D3(BJ) (86 atoms): 164 s on 8 vCPUs (AMD EPYC).", "searches for saddles and their ends with a learned potential, and not DFT (86 atoms): 40 s on one shared H100.", "single points on a second search's paths with the learned potential PET-MAD and D3(BJ) (86 atoms): 29 s on 4 vCPUs (AMD EPYC).", "search for the lowest product with the learned potential PET-MAD and D3(BJ) (86 atoms): 214 s on 16 vCPUs (AMD EPYC).", "first guesses at the step's saddles with the learned potential PET-MAD and D3(BJ) (86 atoms): 216 s on 16 vCPUs (AMD EPYC).", "relaxations with a learned potential, and not DFT (86 atoms): 40 s on one shared H100.", "checks of the proposed structures with the learned potential PET-MAD and D3(BJ) (86 atoms): 19 s on 8 vCPUs (AMD EPYC).", "single points of a molecule or a capped cluster in HSE06-D3(BJ), ωB97M-V, r²SCAN+rVV10, in a triple-zeta basis, in PySCF, 4 runs (20 to 22 atoms): 140 to 564 s each on 16 vCPUs (AMD EPYC, Intel Xeon).", "CCSD(T) of a molecule or a capped cluster in a triple-zeta basis, with MP2 in a quadruple-zeta one, in PySCF, in which at least one calculation stopped for want of memory, 4 runs (20 to 22 atoms): 77 to 321 s each on 16 vCPUs (AMD EPYC, Intel Xeon).", "CCSD(T) of a molecule or a capped cluster in a triple-zeta basis, with MP2 in a quadruple-zeta one, in PySCF, 4 runs (20 to 22 atoms): 2,132 to 2,813 s each on 32 vCPUs (AMD EPYC).", "single points of a molecule or a capped cluster in HSE06-D3(BJ), ωB97M-V, r²SCAN+rVV10, in a triple-zeta basis, in PySCF (2 atoms): 5 s on 8 vCPUs (AMD EPYC).", "CCSD(T) of a molecule or a capped cluster in a triple-zeta basis, with MP2 in a quadruple-zeta one, in PySCF (2 atoms): 5 s on 8 vCPUs (AMD EPYC)."]}